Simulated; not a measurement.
{"formula": "Ta1.5V1.5B2", "space_group": "P4/mbm", "property": "random alloy", "of": {"alloy": "(Ta1-xVx)3B2", "x": 0.5}, "method": {"name": "r²SCAN on a special quasirandom cell of 60 atoms, at 0 K and without the entropy of mixing", "program": "The DFT code, and icet 4.0 for the arrangement", "known_error": "We have no test on such alloys, and in our tests on eight alloys of two metals, the mixing energy missed the measured or fitted one by 17 meV per atom on average, and by 48 in Cu–Au."}, "notes": ["Neither end member was found to have moments, and the cell was calculated without spin.", "Ta is spread evenly over 2 kinds of site, though real atoms may prefer one.", "The formation energy is relative to bcc V, bcc Ta and α-rhombohedral B."], "structure": {"cell": {"a": 5.965, "c": 3.167}, "sites": [[{"Ta": 0.5, "V": 0.5}, "2a", 0, 0, 0], [{"Ta": 0.5, "V": 0.5}, "4h", 0.1777, 0.6777, 0.5], ["B", "4g", 0.3912, 0.8912, 0]], "relaxed_in": "r²SCAN", "starting_structure": "one between the relaxed Ta3B2 and V3B2, both begun in the structure of Ta3B2, which is a calculated one from the Materials Project"}, "values": {"mixing_energy_meV_per_atom": 61.9, "interaction_parameter_eV_per_shared_site": 0.412, "formation_energy_eV_per_atom": -0.707, "density_g_per_cm3": 10.89, "volume_Å3_per_atom": 11.27, "volume_above_vegards_law_percent": 1.4}, "ground_state": {"method": "r²SCAN", "program": "dft", "energy_above_hull_meV_per_atom": 108}, "notes_on_the_results": {"notes": ["Among measured and predicted phases the hull is of Ta2VB2 (P4/mbm) and V3B2 (P4/mbm), and lies 46 meV per atom below the end members in this structure, from which the mixing energy is taken.", "The mixing energy takes the end members on the cell's own k-points, and would be 61.7 meV per atom with them on their usual meshes. In our tests on small cells of metals, the k-points left errors of up to 4 meV per atom in the mixing energy.", "The structure is the supercell's average, in Ta3B2's symmetry, and the atoms lie up to 0.08 Å from its sites. A learned potential took the relaxation's first steps, and DFT finished it.", "Another structure of this formula, one from Alexandria in space group Amm2, lies 82 meV per atom below the crystal. That structure has a formation energy of −0.789 eV per atom and 11.2 Å³ per atom, and is listed with 10 atoms in its primitive cell. On its own mesh of k-points, that structure's gap is zero in r²SCAN."]}, "run_times": {"this_property": ["r²SCAN single point, 15 runs: from 6 s (10 atoms, 72 k-points, spin-polarised) to 25 s (10 atoms, 288 k-points, spin-polarised, light settings) on 4 vCPUs (AMD EPYC), summing to 3.1 min.", "r²SCAN single point, 3 runs: from 36 s (10 atoms, 1,008 k-points) to 2.8 min (60 atoms, 168 k-points) on 16 vCPUs, summing to 4.2 min.", "r²SCAN relaxation, 2 runs (10 atoms): 9 s (300 k-points, 5 steps) and 13 s (400 k-points, 6 steps) on 4 vCPUs (AMD EPYC).", "r²SCAN relaxation, 2 runs: 8 s (10 atoms, 640 k-points, 6 steps) and 3.7 min (60 atoms, 60 k-points, 5 steps) on 16 vCPUs (AMD EPYC).", "r²SCAN single point with band energies, 2 runs (10 atoms): 6 s (350 k-points, bands at 183 k-points) and 7 s (448 k-points, bands at 213 k-points) on 16 vCPUs (AMD EPYC).", "r²SCAN single point with density of states (10 atoms, 225 k-points, 1,800-point k-mesh for the density of states): 8 s on 4 vCPUs (AMD EPYC).", "r²SCAN+SOC single point with density of states (10 atoms, 225 k-points, 1,800-point k-mesh for the density of states): 15 s on 16 vCPUs (AMD EPYC).", "The learned potential PET-OMat, first guess at the structure, which DFT may not use (10 atoms): 8 s on 4 vCPUs (Intel Xeon).", "The learned potential PET-MAD, relaxations of the shaken end members, with the choice of their supercell (60 atoms): 20 s on 4 vCPUs (Intel Xeon).", "icet and the learned potential PET-MAD, search for a special quasirandom structure, and its relaxation to start DFT from (60 atoms): 42 s on 4 vCPUs (Intel Xeon).", "Together these used 2.6 vCPU-hours.", "Of these, the runs added for a random alloy's supercell (methods run: r²SCAN, a learned potential) used 2.5 vCPU-hours.", "A calculation may also rest on runs that weren't added for it.", "Its runs, timed or not, include those on its pure end members."]}}